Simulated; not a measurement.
{"formula": "RbBaScSi3O9", "space_group": "P2_1/c", "property": "point defect", "of": {"defect": "Sr on Rb's site"}, "method": {"name": "HSE06 supercell at one k-point, with the atoms held where r²SCAN left them after a search in PBEsol, and corrected for its size", "program": "VASP 6.6.1, with our DFT code for the band gap and the permittivities, and pydefect 0.10.1 for the correction"}, "notes": ["Charges from +1 to −1 were calculated, in a supercell of 120 atoms whose images lie 12.4 Å apart. There, at one mean-value k-point, away from Γ, VASP relaxed twelve defect structures with PBEsol, and then, with r²SCAN, the best at each charge that the defect held. A relaxation stops, often at its first step in the second functional, once it is predicted to gain under 4 meV more in the first or 8 meV in the second, and that gain is counted. One that runs out of steps may have up to 50 meV left. The size correction (after Kumagai and Oba) uses a static permittivity of 8.5 to 10.1 by axis.", "Only the nearest neighbours are listed, so longer bonds may be left out.", "The remaining notes are on the crystal's structure and ground state.", "The gap in r²SCAN is typically 20 to 30% too narrow, by our tests."], "caution": "Some of these results are doubtful; see the notes after them.", "values": {"host_band_gap_eV": 6.5, "stable_charges": [1, 0], "further_charges_may_be_stable": true, "transition_levels": [{"charges": "+1/0", "above_valence_band_eV": 5.84, "below_conduction_band_eV": 0.67}]}, "structure": {"cell": {"a": 6.97, "b": 10.226, "c": 13.758, "beta": 120.36}, "sites": [["Rb", "4e", 0.1648, 0.0537, 0.4207], ["Ba", "4e", 0.1711, 0.0588, 0.9122], ["Sc", "4e", 0.4777, 0.5039, 0.7343], ["Si", "4e", 0.1155, 0.2482, 0.6229], ["Si", "4e", 0.2503, 0.7465, 0.816], ["Si", "4e", 0.3698, 0.7357, 0.058], ["O", "4e", 0.0092, 0.2478, 0.2067], ["O", "4e", 0.0998, 0.7149, 0.0048], ["O", "4e", 0.1939, 0.1072, 0.1107], ["O", "4e", 0.2408, 0.6297, 0.7364], ["O", "4e", 0.2793, 0.1275, 0.6536], ["O", "4e", 0.3014, 0.6069, 0.295], ["O", "4e", 0.4097, 0.706, 0.9498], ["O", "4e", 0.44, 0.6132, 0.5899], ["O", "4e", 0.4945, 0.1252, 0.352]], "relaxed_in": "r²SCAN", "starting_structure": "a measured one from the Crystallography Open Database"}, "ground_state": {"method": "r²SCAN", "program": "our DFT code", "energy_above_hull_meV_per_atom": 0, "magnetic_order": "none"}, "notes_on_the_results": {"notes": ["VASP then ran HSE06 on three of the defect's structures and on the perfect cell, with the atoms held. Those are the states that were stable in r²SCAN or might become so, and the hybrid hasn't tested any other charge. The valence-band top is the perfect cell's highest level, moved by r²SCAN's step from its k-point to the true top, and the gap of 6.5 eV is HSE06's by our DFT code.", "As the Fermi level rises through the gap, the defect's charge goes from +1 to 0. (+1/0) lies 5.84 eV above the valence-band top and 0.67 eV below the conduction-band bottom. No negative state was found to be stable in the gap (but no starting structure put a second electron into the first one's distortion).", "Counting from the valence-band top, the study from r²SCAN's energies, in the same gap, has (+1/0) at 5.33 eV. That study's energy at a charge of 0 isn't plain r²SCAN's, whose self-interaction tends to spread a carrier. The trapped electron's energy is taken from its orbital, as calculated in the same structure without that carrier.", "At a charge of +1, it has 8 O at 2.53 to 3.58 Å and 5 Si at 3.06 to 3.71 Å, where Rb had 12 O at 2.98 to 3.49 Å and 5 Si at 3.41 to 3.62 Å (of which 4 O are now 3.63 to 3.71 Å away), and lies 0.6 Å off the site. At a charge of 0, with one unpaired electron and 73% of the atoms' spin on one Ba and one Sr, it has 7 O at 2.58 to 3.15 Å and 4 Si at 3.32 to 3.74 Å, where Rb had 12 O at 2.98 to 3.49 Å and 5 Si at 3.41 to 3.62 Å (of which 1 Si is now 3.79 Å away and 5 O are now 3.41 to 3.78 Å away), and lies 0.4 Å off the site.", "With self-interaction taken out, the study in r²SCAN traps an electron 1.17 eV from the conduction-band bottom, at a charge of 0. Methods can differ by half an eV or more on such a carrier, even on one structure.", "At a charge of −1 the extra electrons spread widely from each of the search's usual starting structures that settled in PBEsol, whose conduction band lies too low. So four distorted starting structures were relaxed again at a k-point where that band lies 0.42 eV higher. The lowest structure that kept those electrons localised was relaxed in r²SCAN at the usual k-point, and kept them there too.", "HSE06 often makes so wide a gap too narrow, by a few tenths of an eV or, in the widest, by over 2 eV, so levels may lie further from one edge or both than is given, and one just inside the true gap may be missed."], "on_the_method": {"known_error": "Twenty donors' levels were 0.13 eV from measured ones on average, but the eight deeper than 0.1 eV were 0.3 off and the worst 1.2."}}, "run_times": {"this_property": ["Our DFT code, r²SCAN single point (60 atoms, 12 k-points): 15 s on 16 vCPUs (Intel Xeon).", "Our DFT code, HSE06 single point with band energies (60 atoms, 8 k-points, bands at 1 k-point): 5.2 min on 32 vCPUs (Intel Xeon).", "Our DFT code, r²SCAN single point with band energies (60 atoms, 36 k-points, bands at 4 k-points): 16 s on 16 vCPUs (AMD EPYC).", "Our DFT code, r²SCAN DFPT Γ-point phonons, permittivity and Born charges with their ground state (60 atoms, 12 k-points, further k-points of its own for the field's response): 4.9 min on 16 vCPUs (Intel Xeon).", "pydefect, finite-size charge corrections, 19 runs: 2 to 4 s each on 4 vCPUs, summing to 45 s.", "Its runs, timed or not, include those on the perfect crystal, and the semilocal search for the defect's structures."]}}